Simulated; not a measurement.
{"formula": "NaBaBi", "space_group": "P-62m", "property": "piezoelectric response", "method": {"name": "r²SCAN+rVV10, from the Berry phases and stresses of strained cells, the Born charges and the vibrations at Γ, at 0 K, with the response to a field in r²SCAN", "program": "dft", "known_error": "In our tests of r²SCAN on three crystals like wurtzite, d₃₃ was 2 to 20% from the measured one, and a soft crystal's coefficients, or those whose electrons' and atoms' parts largely cancel, can be much further off."}, "notes": ["The coefficients are the independent ones of one domain, in Voigt's notation, with x along a and y in the plane of a and b. e is for a held strain, and d for a free crystal. Both change sign in the inverted crystal.", "The remaining notes are on the crystal's structure and ground state.", "The ground state's two gaps alone don't show whether spin–orbit coupling has inverted the bands.", "Without spin–orbit coupling, the gap in r²SCAN+rVV10 of a compound of Pb, Bi or Po can be far wider than the real one, as it is in PbTe and Bi₂Te₃.", "With spin–orbit coupling a gap in r²SCAN+rVV10 is usually too narrow, unless the bands are inverted, so it needn't be nearer the real one than the gap without."], "caution": "Some of these results are doubtful; see the notes after them.", "structure": {"cell": {"a": 8.6, "c": 5.125}, "sites": [["Na", "3f", 0.2404, 0, 0], ["Ba", "3g", 0.5811, 0, 0.5], ["Bi", "1b", 0, 0, 0.5], ["Bi", "2c", "1/3", "2/3", 0]], "relaxed_in": "r²SCAN+rVV10", "starting_structure": "a measured one from the Crystallography Open Database"}, "values": {"largest_longitudinal_e_C_per_m2": 0.11, "largest_longitudinal_d_pC_per_N": 3.4, "largest_shear_d_pC_per_N": 6.8, "size_of_hydrostatic_d_pC_per_N": 0.0, "largest_longitudinal_g_mV_m_per_N": 22.9, "largest_thickness_coupling_k2_percent": 0.2, "largest_shear_thickness_coupling_k2_percent": 0.5, "largest_clamped_film_e31f_C_per_m2": 0.14, "largest_harvesting_figure_GPa": 0.14, "e_C_per_m2": {"e11": 0.11}, "d_pC_per_N": {"d11": 3.4}, "elastic_constants_GPa": {"C11": 45.4, "C12": 13.4, "C13": 17.4, "C33": 57.0, "C44": 23.8}}, "ground_state": {"method": "r²SCAN+rVV10", "program": "dft", "energy_above_hull_meV_per_atom": 0, "magnetic_order": "none"}, "notes_on_the_results": {"notes": ["The longitudinal e is largest in size along a, at +0.11 C/m². Of that, −0.10 comes from the electrons with the atoms held, and +0.21 from the atoms' shifts, to which the vibration at 78 cm⁻¹ (53% Ba and 47% Bi, by kinetic energy) gives +0.19.", "A plate's most nearly longitudinal thickness vibration has a coupling k² of up to 0.2%, with the plate's normal along a. Along it, the static permittivity with the cell held is 16.8, and the stiffness against stretching is 45 GPa. A shear thickness vibration's k² is up to 0.5%, with the normal along the lattice's [1 −1 0]. Its motion is along (x, y, z) = (0.50, 0.87, 0.00), with an e of 0.11 C/m² in size and a stiffness at zero field of 16.0 GPa. The static permittivity along that normal is 16.8.", "In a film that its substrate holds in the plane, the transverse coefficient e₃₁,f, which is the charge on its faces for a stretch in the plane, is up to 0.14 C/m² in size, with the film's normal along a. With that normal, e₃₁,f is −0.14 C/m² for a stretch along (x, y, z) = (0.00, 1.00, 0.00), against −0.04 for one across that. Of the −0.14, +0.13 comes from the electrons with the atoms held, and −0.27 from the atoms' shifts, to which the vibration at 78 cm⁻¹ (53% Ba and 47% Bi, by kinetic energy) gives −0.25. The harvesting figure e₃₁,f²/ε is up to 0.14 GPa, with the normal along a, where the film's relative permittivity is 16.8.", "In size, the largest longitudinal d is 3.4 pC/N, along a. The largest voltage coefficient g of a plate with electrodes on its faces, which is d over the free crystal's permittivity, both along its normal, is 22.9 mV m/N, along a. The largest shear coefficient of any cut is 6.8 pC/N in size, with the field along the lattice's [1 −1 0], and the shear in a plane that contains the field. The crystal isn't polar, so an equal pressure on all sides gives no polarisation.", "Spin–orbit coupling may invert the bands, and these values, which leave it out, could then be far off."]}, "run_times": {"this_property": ["r²SCAN+rVV10 finite-difference Γ-point phonons with their ground state (9 atoms, 96 k-points): 6 s on one H100 GPU.", "r²SCAN DFPT permittivity and Born charges with their ground state (9 atoms, 96 k-points, further k-points of its own for the field's response): 31 s on 16 vCPUs (AMD EPYC).", "r²SCAN+rVV10 single point with Berry-phase polarisation, 4 runs (9 atoms, 324 k-points): 40 s to 2.4 min each on 4 vCPUs, summing to 5.7 min.", "r²SCAN+rVV10 single point with Berry-phase polarisation (9 atoms, 324 k-points): 79 s on 16 vCPUs (Intel Xeon).", "Together these used 52 vCPU-minutes and 6 s of an H100."]}}